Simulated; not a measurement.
{"formula": "LuTaO4", "space_group": "I4_1/a", "property": "lattice thermal conductivity", "of": {"temperature_K": 300}, "method": {"name": "harmonic phonons by finite displacements in r²SCAN", "program": "Our DFT code for the forces and phonopy 4.13 for the interpolation, with our own scripts for the force constants and sums", "known_error": "In our tests of r²SCAN, 11 of 136 crystals with a measured structure had an imaginary mode, and in 7 crystals whose lowest mode was at 20i to 73i cm⁻¹, VASP's lay within 9 cm⁻¹ of it."}, "notes": ["Wavevectors q are in the reciprocal axes of the conventional cell.", "The values leave out spin–orbit coupling.", "The remaining notes are on the crystal's structure and ground state.", "In a wide-gap oxide of Ti, V, Nb, Ta, Mo or W, the gap in r²SCAN is typically 0 to 15% below the measured edge of absorption, by our tests."], "values": {"conductivity_W_per_m_K": null}, "structure": {"origin_choice": 2, "cell": {"a": 5.134, "c": 10.794}, "sites": [["Lu", "4a", 0, 0.25, 0.125], ["Ta", "4b", 0, 0.25, 0.625], ["O", "16f", 0.1848, 0.0007, 0.2834]], "relaxed_in": "r²SCAN", "starting_structure": "a guess, made by putting other elements into another crystal's structure, and relaxing or resizing it with learned potentials"}, "ground_state": {"method": "r²SCAN", "program": "our DFT code", "energy_above_hull_meV_per_atom": 14, "magnetic_order": "none"}, "notes_on_the_results": {"notes": ["No conductivity was calculated, since the Boltzmann equation needs every phonon to be real.", "There are imaginary modes at 1 of the 4 wavevectors that were calculated. The lowest calculated mode is 26i cm⁻¹ at q = (1/2, 0, 1/2). It has 54% of its kinetic energy on Ta, 23% on Lu and 23% on O. O moves furthest. So the crystal would distort at 0 K, unless zero-point motion prevents it. Heat can make such a structure stable, which harmonic phonons can't show. The interpolation between the waves goes down to 43i cm⁻¹, which may be its own error.", "The remaining notes are on the crystal's structure and ground state.", "The crystal lies 14 meV per atom above another structure of this formula, one from the Materials Project in space group P2/c."]}, "run_times": {"this_property": ["Our DFT code, r²SCAN single point, 11 runs (12 atoms, 128 k-points): 12 to 40 s each on 4 vCPUs (AMD EPYC), summing to 5.3 min.", "Our DFT code, r²SCAN single point, 32 runs (24 atoms, 64 k-points): 11 to 27 s each on 16 vCPUs (AMD EPYC), summing to 9.8 min.", "Our DFT code, r²SCAN DFPT permittivity and Born charges with their ground state (12 atoms, 75 k-points, further k-points of its own for the field's response): 7 s on 16 vCPUs (AMD EPYC).", "phonopy, phonon spectrum and thermal properties from given force constants (12 atoms): 18 s on 4 vCPUs (Intel Xeon).", "phonopy, phonon density of states from given force constants (12 atoms): 10 s on 4 vCPUs (Intel Xeon).", "Together these used 3.0 vCPU-hours."]}}